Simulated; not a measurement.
{"formula": "HfTiP2", "space_group": "P-3m1", "property": "plasma frequency and Fermi velocity", "method": {"name": "r²SCAN", "program": "The DFT code and BoltzTraP2 26.3.1", "known_error": "In our tests on 28 metals, its plasma frequencies missed the measured ones by 13% in the median and were mostly too high, most of all in the magnets Fe and FeSn, at 1.7 and 2.6 times the measured."}, "notes": ["BoltzTraP2 interpolated the bands from 518 irreducible k-points. The sums over the Fermi surface are at 300 K, without spin–orbit coupling. The plasma frequency is Drude's, unscreened. All electrons are taken to have one mean free path λ, which isn't calculated. Correlations that make electrons heavier are left out."], "values": {"plasma_frequency_eV": 2.91, "rms_fermi_velocity_1e5_m_per_s": 4.1, "resistivity_times_mean_free_path_1e-16_ohm_m2": 25.7, "lowest_plasma_frequency_eV": 2.09, "highest_plasma_frequency_eV": 3.24, "resistivity_times_mean_free_path_along_best_axis_1e-16_ohm_m2": 21.4, "resistivity_times_mean_free_path_along_worst_axis_1e-16_ohm_m2": 43.2}, "structure": {"cell": {"a": 3.589, "c": 12.018}, "sites": [["Hf", "2d", "1/3", "2/3", 0.1237], ["Ti", "2d", "1/3", "2/3", 0.3907], ["P", "1a", 0, 0, 0], ["P", "1b", 0, 0, 0.5], ["P", "2d", "1/3", "2/3", 0.7383]], "relaxed_in": "r²SCAN", "starting_structure": "a calculated one from the Open Quantum Materials Database"}, "ground_state": {"method": "r²SCAN", "program": "dft", "energy_above_hull_meV_per_atom": 9, "magnetic_order": "none"}, "notes_on_the_results": {"notes": ["The plasma frequency is 3.24 eV in the ab plane and 2.09 along c, with a root mean square of 2.91. On their own k-mesh, these sums have 0.32 states per eV and atom at the Fermi level.", "The resistivity times λ is 21.4 × 10⁻¹⁶ Ω m² in the ab plane and 43.2 along c, with a harmonic mean of 25.7."]}, "run_times": {"this_property": ["r²SCAN single point with band energies (8 atoms, 450 k-points, bands at 77 k-points): 21 s on 4 vCPUs (Intel Xeon).", "r²SCAN single point with band energies, 4 runs (8 atoms, 450 k-points): from 6 s (bands at 182 k-points) to 10 s (bands at 518 k-points) on 16 vCPUs (AMD EPYC), summing to 31 s.", "BoltzTraP2, band interpolation and Boltzmann transport, 3 runs (8 atoms, 7 bands): from 4 s (77 irreducible k-points) to 5 s (518 irreducible k-points) on 4 vCPUs (AMD EPYC), summing to 13 s.", "Together these used 11 vCPU-minutes."]}}